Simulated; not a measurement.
{"formula": "Ag2CrCl6", "space_group": "P-1", "property": "electric field gradients and quadrupole couplings", "method": {"name": "r²SCAN+U+rVV10 (U = 1 eV on Cr)", "program": "dft", "known_error": "In our tests on 74 crystals, none a known magnet or with a U, 83 quadrupole couplings lay typically 10% from the measured ones, but small ones can be far off, and in four salts with nearly degenerate d orbitals Fe's Mössbauer splittings were mostly 1.6 to 3 times too large."}, "notes": ["The gradients are for atoms at rest. Vzz is the tensor's principal value of largest size. A coupling is the size of eQVzz/h, for the isotope's tabulated quadrupole moment Q (Stone, IAEA, INDC(NDS)-0833, 2021). A site's number counts its element's sites in the structure's order.", "The gradients are those of the magnetic state, whose order, uneven filling of the orbitals or slight distortion can give a site a gradient or an asymmetry that the structure's symmetry forbids. Where it makes a site's atoms differ, the largest is given. An NQR line leaves out the hyperfine field of that order, which would split it.", "The remaining notes are on the crystal's structure and ground state.", "r²SCAN+U+rVV10 can choose the wrong magnetic order, or give one to a crystal that really has none."], "caution": "Some of these results are doubtful; see the notes after them.", "values": {"sites": {"Ag": {"Vzz_1e21_V_per_m2": -4.11, "asymmetry": 0.47}, "Cr": {"Vzz_1e21_V_per_m2": 1.79, "asymmetry": 0.06, "isotope": "53Cr", "quadrupole_coupling_size_MHz": 6.5, "highest_NQR_line_MHz": 3.25}, "Cl1": {"Vzz_1e21_V_per_m2": -8.59, "asymmetry": 0.6, "Vzz_axis": "at 87° to its shortest bond (to Cr)", "isotope": "35Cl", "quadrupole_coupling_size_MHz": 17.0, "highest_NQR_line_MHz": 8.97}, "Cl2": {"Vzz_1e21_V_per_m2": -9.34, "asymmetry": 0.55, "Vzz_axis": "at 86° to its shortest bond (to Cr)", "isotope": "35Cl", "quadrupole_coupling_size_MHz": 18.4, "highest_NQR_line_MHz": 9.68}, "Cl3": {"Vzz_1e21_V_per_m2": 6.6, "asymmetry": 0.34, "Vzz_axis": "at 19° to its shortest bond (to Cr)", "isotope": "35Cl", "quadrupole_coupling_size_MHz": 13.0, "highest_NQR_line_MHz": 6.65}}}, "structure": {"cell": {"a": 6.349, "b": 6.376, "c": 6.72, "alpha": 117.79, "beta": 91.53, "gamma": 116.81}, "sites": [["Ag", "2i", 0.325, 0.6614, 0.9903], ["Cr", "1a", 0, 0, 0], ["Cl", "2i", 0.106, 0.8832, 0.2541], ["Cl", "2i", 0.2086, 0.8282, 0.7497], ["Cl", "2i", 0.3689, 0.4486, 0.2265]], "relaxed_in": "r²SCAN+U+rVV10 (U = 1 eV on Cr)", "starting_structure": "a calculated one, made by putting other elements into a structure from the Materials Project or the Crystallography Open Database and relaxing it with the learned potential PET-OMat"}, "ground_state": {"method": "r²SCAN+U+rVV10", "program": "dft", "energy_above_hull_meV_per_atom": 34, "magnetic_order": "antiferromagnetic", "kind_of_order_is_decided_in_this_method": false}, "notes_on_the_results": {"notes": ["By Löwdin's projections, Cl1's p orbital along the axis of Vzz holds 1.92 electrons, and the two across it 1.77 each on average; Cl2's p orbital along the axis of Vzz holds 1.92 electrons, and the two across it 1.77 each on average; Cl3's p orbital along the axis of Vzz holds 1.74 electrons, and the two across it 1.85 each on average. These counts move charge from anions to cations, so they compare only between sites with like neighbours, and to about 0.03 electron. In our tests an imbalance of under 0.2 electron followed the gradient poorly.", "At Ag and Cr, a coarser mesh of k-points may change the gradient by up to a quarter, or by 0.04 × 10²¹ V/m² where it is small.", "The remaining notes are on the crystal's structure and ground state.", "The crystal's relaxation began in space group R-3 with 9 atoms in the primitive cell, and didn't keep that symmetry.", "The magnetic order is undecided, since the lowest states are too close to rank with confidence.", "Against the structure on which the magnetic orders were first compared, the lowest one's relaxation strains the crystal by up to 4.2% and shifts atoms by up to 0.11 Å.", "The electrons with a U may settle in several states, and this is the lowest that a search found in this cell.", "The crystal comes out as a metal with its U, which suits insulators: a U favours moments, and an order of charges or orbitals that would open a gap can be missed."]}, "run_times": {"this_property": ["r²SCAN+U+rVV10 single point with electric field gradients, 2 runs (18 atoms, spin-polarised): 76 s (480 k-points) and 99 s (224 k-points) on 16 vCPUs.", "r²SCAN+U+rVV10 single point (18 atoms, 256 k-points, spin-polarised): 2.7 min on 16 vCPUs (Intel Xeon).", "Together these used 90 vCPU-minutes."]}}